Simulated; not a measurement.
{"formula": "K3MnCl5", "space_group": "I4/mcm", "property": "relaxed structure and formation energy", "method": {"name": "r²SCAN+U+rVV10 (U = 1.7 eV on Mn)", "program": "dft", "known_error": "On oxides and halides with a U in our tests, it missed measured formation enthalpies by 0.03 eV per atom and volumes by 2% on average. Its competing phases and elements may have used any of our builds. Put on one zero, their energies agreed within 0.13 meV per atom in nine of ten, but about one magnetic run in fifty ended in another state."}, "notes": ["A learned potential took the relaxation's first steps, and DFT finished it. No distortion of lower symmetry was looked for, except any that an order of spins or orbitals brings, so the crystal may be unstable against one.", "The hull is built from a list of measured and predicted phases of these elements, in the same method. Most of those were relaxed by a learned potential and then loosely by DFT, which in a few left the potential's cell as it was.", "The energies of the metals with a U, and of O₂, F₂ and Cl₂, each have a shift that is fitted to measured formation enthalpies.", "A label such as K1 counts that element's sites, in the structure's order.", "The formation energy is relative to bcc K, Mn's fitted energy and Cl₂'s fitted energy.", "Our list of phases has no other structure of this formula, so none was compared.", "In our tests on five chlorides and bromides, the gap in r²SCAN with a U was up to 1.5 eV too narrow.", "r²SCAN+U+rVV10 can choose the wrong magnetic order, or give one to a crystal that really has none."], "structure": {"cell": {"a": 8.268, "c": 14.337}, "sites": [["K", "4a", 0, 0, 0.25], ["K", "8h", 0.1567, 0.6567, 0], ["Mn", "4b", 0, 0.5, 0.25], ["Cl", "4c", 0, 0, 0], ["Cl", "16l", 0.1561, 0.6561, 0.3524]], "relaxed_in": "r²SCAN+U+rVV10 (U = 1.7 eV on Mn)", "before_relaxation": {"source": "a calculated one from the Alexandria database", "space_group": "I4/mcm", "cell": {"a": 8.625, "c": 14.42}, "sites": [["K", "4a", 0, 0, 0.25], ["K", "8h", 0.1644, 0.6644, 0], ["Mn", "4b", 0, 0.5, 0.25], ["Cl", "4c", 0, 0, 0], ["Cl", "16l", 0.1495, 0.6495, 0.3512]]}}, "values": {"formation_energy_eV_per_atom": -2.024, "energy_above_hull_meV_per_atom": 40, "band_gap_eV": 4.86, "gap_is_direct": true, "least_direct_gap_eV": 4.86, "density_g_per_cm3": 2.37, "volume_Å3_per_atom": 27.22, "magnetic_order": "antiferromagnetic", "kind_of_order_is_decided_in_this_method": true, "net_moment_μB_per_formula_unit": 0.0, "dimensions_of_bonding": 3, "is_polar": false, "nearest_neighbours_Å": {"Mn–Cl": 2.34, "K–Cl": 3.04}, "neighbours": {"K1": "10 Cl (8 at 3.45 and 2 at 3.58 Å)", "K2": "8 Cl (2 at 3.04, 2 at 3.12 and 4 at 3.34 Å)", "Mn": "4 Cl at 2.34 Å [MnCl₄ tetrahedron, angles 102 to 113°]", "Cl1": "6 K (4 at 3.12 and 2 at 3.58 Å)", "Cl2": "1 Mn at 2.34 Å and 5 K (1 at 3.04, 2 at 3.34 and 2 at 3.45 Å)"}, "shortest_distances_of_other_pairs_Å": {"K–K": 3.67}, "lowest_mixture_of_other_formulas": [{"formula": "K4MnCl6", "space_group": "R-3c", "share_of_atoms": 0.815, "formation_energy_eV_per_atom": -2.097, "structure_is_by_analogy": true}, {"formula": "KMnCl3", "space_group": "Pnma", "share_of_atoms": 0.185, "formation_energy_eV_per_atom": -1.919, "structure_is_from": "the Materials Project"}], "energy_above_that_mixture_meV_per_atom": 40}, "notes_on_the_results": {"notes": ["Occupations of the d shells' natural orbitals, out of 1 for each spin, with U = 1.7 eV on Mn: Mn, majority 1.00 × 2, 0.99 × 3 and minority 0.08 × 2, 0.07, 0.04 × 2.", "The band gap is direct, at the zone-boundary point k = (0, 0, 1). The conduction bands are as low at Γ, to within 0.01 eV. Here k is in the reciprocal axes of the conventional cell."]}, "run_times": {"relaxation_and_ground_state": ["The learned potential PET-OMat, first guess at the structure, which DFT may not use (18 atoms): 7 s on 4 vCPUs (Intel Xeon).", "r²SCAN+U+rVV10 single point, 4 runs (18 atoms, spin-polarised): from 16 s (16 k-points) to 24 s (32 k-points, light settings) on 4 vCPUs (Intel Xeon), summing to 79 s.", "r²SCAN+U+rVV10 single point, 7 runs (spin-polarised): from 10 s (36 atoms, 8 k-points, light settings) to 27 s (36 atoms, 16 k-points, light settings) on 16 vCPUs (Intel Xeon), summing to 1.9 min.", "r²SCAN+U+rVV10 relaxation (18 atoms, 16 k-points, spin-polarised, 6 steps): 18 s on 16 vCPUs (Intel Xeon).", "r²SCAN+U+rVV10 single point with band energies, 2 runs (18 atoms, 75 k-points, spin-polarised): 29 s (bands at 24 k-points) and 32 s (bands at 38 k-points) on 16 vCPUs (Intel Xeon).", "Together these used 56 vCPU-minutes."]}}